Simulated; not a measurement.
{"formula": "Fe5Se4", "space_group": "I4/m", "property": "orbital make-up of the electronic states", "method": {"name": "r²SCAN, with Löwdin's projections of the states", "program": "our DFT code", "known_error": "In our tests on 61 crystals, our DFT code and VASP agreed within 0.05 eV on a centre and 1 point on a share nine times in ten, but another choice of orbitals often changes a share by 10 to 60% of itself, and typically moves a centre by 0.1 eV, or by 0.3 for an early metal's d and 0.7 for a metal's p."}, "notes": ["Our DFT code projects the states on free atoms' orbitals, made orthogonal by Löwdin's method, and our own script averages over energy, so counts and shares are approximate.", "A shell's centre is the mean energy of the middle 80% of its filled states, over all its element's atoms, and its marks are the means around their 10% and 90% points. Its count includes its share of the bonds, so a formally empty shell has one too.", "Energies are from the Fermi level, and states are counted down to −12 eV, or −17 for Se 4p. A shell may have gaps between its marks, so its centre is a mean and needn't be a level. Weight in a distant band can pull a mark far out, and the centre too.", "Densities of states are of both spins, and are converged to about 5%, except beside narrow peaks and in dips. Those at the Fermi level are averaged over about 0.1 eV, so beside a steep edge they take in its tail.", "The rest of the states lies in shells that aren't named, such as most elements' outer s, or in no orbital, as between the atoms. Most metals' empty p shells aren't projected on, so their neighbours' counts and shares take in part of that weight.", "These states are calculated without spin–orbit coupling, which would split Se 4p.", "The remaining notes are on the crystal's structure and ground state.", "r²SCAN can give a metal moments that are too large, or that the real one lacks, and can choose the wrong order.", "r²SCAN puts the magnetic metals Cr, Fe and Co too low in energy beside many of their compounds, so this crystal's energy above the hull may be too high."], "values": {"filled_shells": {"Fe 3d": {"electrons_per_atom": 6.6, "centre_eV": -2.76, "lower_mark_eV": -5.0, "upper_mark_eV": -0.7}, "Se 4p": {"electrons_per_atom": 4.7, "centre_eV": -3.78, "lower_mark_eV": -6.2, "upper_mark_eV": -0.9}}, "states_at_the_fermi_level_per_eV_per_atom": 0.38, "mean_states_per_eV_per_atom_in_ranges_from_the_fermi_level": {"−1.5 to 0 eV": 0.95, "−0.3 to 0 eV": 0.61, "0 to 0.3 eV": 0.31, "0 to 1.5 eV": 0.47}, "shares_at_the_fermi_level_percent": {"Fe 3d": 68, "Se 4p": 28, "the rest": 5}, "states_at_the_fermi_level_per_eV_per_atom_of_its_element": {"Fe 3d": 0.46, "Se 4p": 0.24}}, "structure": {"cell": {"a": 8.866, "c": 3.903}, "sites": [["Fe", "2a", 0, 0, 0], ["Fe", "8h", 0.3335, 0.3971, 0], ["Se", "8h", 0.0678, 0.2725, 0]], "relaxed_in": "r²SCAN", "starting_structure": "a calculated one from the Alexandria database"}, "ground_state": {"method": "r²SCAN", "program": "our DFT code", "energy_above_hull_meV_per_atom": 100, "magnetic_order": "antiferromagnetic"}, "notes_on_the_results": {"notes": ["Within 1.5 eV of the Fermi level the density of states, per eV and atom and averaged over about 0.1 eV, is highest (1.52) at −0.85 eV. It stays above half of that from −1.43 to −0.63 eV. Within 1.5 eV of the Fermi level it is lowest (0.21) at +0.60 eV."]}, "run_times": {"this_property": ["Our DFT code, r²SCAN single point with density of states (18 atoms, 144 k-points, 1,088-point k-mesh for the density of states, spin-polarised): 1.7 min on 16 vCPUs (Intel Xeon)."]}}